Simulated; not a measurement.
{"material": "amorphous SiO₂/largely crystalline HfO₂ with an oxide layer of 75% Y and 25% Ta", "family": "dipole layers between amorphous silica and largely crystalline hafnia", "design": {"dopant": "Y", "codopant": "Ta", "share": 25}, "added_cations_1e14_per_cm2": {"Ta": 1.81, "Y": 5.44}, "method": "Learned potentials made this structure. NEP89 quenched the two films, and PET-MAD relaxed them, and then, with every mass set to 25 u, melted the middle of the stack at 5000 K, held it at 3200 K for 4.5 ps, cooled it to 1400 K in 9 ps and then to 100 K, and relaxed it. r²SCAN at 500 eV (PAW, Γ point, dipole correction) then relaxed it for up to 12 steps, towards 0.12 eV/Å. Atoms tagged 0 stayed where the potentials put them, and those tagged 2 moved as one body. The undoped stacks' and crystalline oxides' values were calculated beforehand in the DFT code, with the same PAW files. A threshold shift is the vacuum step of a blank, which is the same stack with a layer of HfO₂, less this stack's.", "check_against_measurements": "This method missed its check: for six elements, differences between mean shifts were 0.32 V off, where 0.25 was allowed and predicting no change gives 0.44. That supports a large change's direction, and not its size. The other quantities are unchecked. Measured with Y alone, in other stacks: −0.14 V for 0.1 nm of its oxide, and −0.22 V for 0.7 nm (Zheng et al., IEEE Transactions on Electron Devices, 2022).", "limits": "There is no silicon channel, gate metal or fixed charge, and the layer was put at the interface by hand. The potentials have no explicit long-range electrostatics. PET-MAD's energies favour large dipoles more than r²SCAN's do, so it probably exaggerates differences between layers. The slab's free faces can set its gap. The melt's height is fixed by an assumed volume for each oxide, which the added thickness mostly repeats.", "note": "This is one small glass. Its step scatters from glass to glass by 0.6 to 1.2 V, depending on the layer, so only the mean of many is a prediction. A state's shares are as the DFT code divides it among the atoms, and another division would give other shares.", "zero_of_the_shifts": "The blank only adds HfO₂ to HfO₂, which should shift nothing, yet its vacuum step lies 0.26 ± 0.05 V from that of the stack with no layer, for an unknown cause. So the zero of these shifts is unsure by about that much, and those from the blank were mostly more negative than the measured ones. This layer's mean shift is negative from the blank and positive from the stack with no layer, so the calculation doesn't show which way it moves a threshold.", "threshold_shift_of_all_cells_V": {"mean": -0.205, "standard_error": 0.072, "cells": 128, "mean_from_the_stack_with_no_layer": 0.06}, "r2SCAN": {"vacuum_step_hafnia_less_silica_eV": -1.288, "slab_gap_eV": 3.678, "highest_filled_state_shares": {"O": 0.95, "Si": 0.0, "Hf": 0.05, "Y": 0.0, "Ta": 0.0}, "lowest_empty_state_shares": {"O": 0.39, "Si": 0.0, "Hf": 0.25, "Y": 0.33, "Ta": 0.02}, "threshold_shift_V": -0.236, "largest_force_left_eV_per_angstrom": 0.042, "dopants": {"Ta": {"effective_coordination_number": 4.89, "oxygen_bond_angstrom": 1.946, "share_of_its_oxygens_on_Si": 0.09, "share_of_its_oxygens_on_Hf": 0.82}, "Y": {"effective_coordination_number": 4.97, "oxygen_bond_angstrom": 2.249, "share_of_its_oxygens_on_Si": 0.6, "share_of_its_oxygens_on_Hf": 0.44}}, "Si_O_Si_bridges": 40, "oxygens_on_one_Si": 16, "O_O_bonds": 0}, "structure_from_the_learned_potentials": {"cell_angstrom": [10.5, 10.5, 29.0], "elements": "O Si Si O O O Si O O O O Si O Si Si O Si Si O O O Si Si O O O O O O O O O Si O O O Si Si O O O Si O O O O Si O Si O Si O O O O Si O O Si Si O O Si Si O O Si O Si O O O Hf O O Hf O O Hf O O O Hf Hf Hf O O Hf O O Hf O O Hf O O O Hf O O O O O O Hf Hf O O O O O O O O O O O Hf Hf O O O O O O Hf Hf O O Hf O O Hf Hf Hf O O O O Hf O Hf Hf Hf Y O O O O O O Ta O O O Y Y O O O Y Y Y Ta O O", "tags": "1101111001111010111110111011011110010100000000110000011001111100100100001221221122211221221112221111111221112112122212211121221222112222211112211111111111111111111111", "positions_angstrom": [[2.262, 0.766, 10.99], [2.039, 8.19, 9.18], [0.545, 3.571, 8.659], [1.525, 7.818, 13.152], [1.32, 2.296, 9.282], [0.277, 2.124, 11.972], [7.501, 9.524, 17.393], [4.433, 6.752, 5.072], [5.133, 9.379, 5.568], [8.699, 8.915, 10.336], [4.826, 5.49, 9.304], [7.098, 5.052, 11.501], [9.719, 9.026, 13.595], [8.955, 9.348, 6.708], [4.412, 9.032, 10.957], [5.259, 4.156, 5.128], [1.115, 7.123, 11.751], [8.831, 7.37, 10.766], [1.875, 5.709, 11.74], [4.856, 1.318, 9.977], [8.33, 4.383, 12.243], [8.358, 6.497, 7.962], [6.948, 0.165, 14.608], [6.732, 9.639, 13.4], [4.112, 4.312, 14.907], [4.256, 7.725, 7.509], [9.01, 6.546, 9.408], [10.5, 4.366, 9.908], [6.817, 6.023, 7.886], [4.273, 10.311, 11.969], [9.979, 6.787, 11.806], [5.763, 5.22, 12.397], [5.894, 0.261, 9.295], [9.848, 2.943, 7.684], [9.446, 10.3, 7.922], [4.505, 7.73, 11.876], [4.066, 5.213, 5.506], [3.823, 1.212, 11.266], [5.896, 3.523, 7.538], [5.955, 1.586, 5.613], [10.474, 4.151, 5.395], [6.244, 3.152, 5.992], [1.408, 8.662, 7.745], [2.59, 8.597, 5.505], [10.284, 9.016, 5.783], [8.441, 7.936, 7.282], [0.876, 1.462, 10.597], [10.156, 0.444, 10.285], [6.064, 0.06, 6.226], [7.864, 3.404, 5.806], [1.165, 8.214, 6.212], [2.559, 4.74, 5.058], [1.379, 4.453, 7.561], [7.496, 0.601, 9.459], [3.859, 2.595, 12.044], [1.242, 4.994, 6.01], [0.971, 6.608, 6.041], [2.487, 6.635, 9.026], [0.476, 8.328, 14.306], [8.923, 10.306, 9.478], [5.747, 9.317, 10.044], [6.942, 4.396, 9.986], [9.262, 3.897, 6.47], [3.867, 6.323, 8.299], [3.271, 9.036, 9.774], [5.434, 0.229, 7.726], [4.122, 8.143, 5.911], [1.037, 8.112, 10.456], [6.134, 4.733, 8.599], [9.126, 5.378, 7.112], [7.634, 10.082, 6.069], [3.843, 5.244, 7.105], [2.035, 3.984, 19.954], [5.504, 7.777, 22.125], [5.503, 0.0, 21.932], [0.455, 5.959, 16.925], [9.004, 7.777, 22.124], [7.256, 5.291, 23.886], [5.333, 2.881, 15.992], [6.794, 4.009, 19.7], [9.006, 0.0, 21.932], [0.253, 2.85, 23.936], [9.004, 3.998, 23.513], [8.913, 0.774, 19.605], [4.093, 5.966, 16.348], [3.753, 5.291, 23.887], [9.002, 2.526, 22.124], [2.191, 0.32, 16.258], [3.753, 8.099, 23.939], [7.253, 2.849, 23.942], [8.867, 4.346, 19.825], [7.617, 6.502, 20.086], [7.251, 3.738, 16.086], [9.005, 9.247, 23.515], [0.254, 8.099, 23.938], [0.255, 0.042, 23.889], [9.013, 9.234, 19.686], [1.99, 7.344, 19.345], [1.677, 5.412, 18.613], [3.075, 7.353, 17.513], [1.26, 9.649, 14.926], [3.117, 2.173, 15.971], [1.269, 0.039, 17.899], [0.253, 5.292, 23.887], [2.004, 3.997, 23.513], [4.507, 8.81, 18.168], [3.702, 6.573, 20.255], [5.464, 1.98, 17.745], [7.254, 0.04, 23.889], [7.17, 1.375, 20.314], [0.639, 1.752, 15.37], [9.006, 5.251, 21.929], [5.554, 6.952, 18.135], [2.005, 10.5, 21.932], [5.504, 5.251, 21.93], [5.504, 2.526, 22.126], [4.175, 3.944, 19.896], [5.504, 3.998, 23.513], [7.253, 6.662, 22.413], [8.993, 2.654, 18.677], [8.141, 7.974, 17.505], [0.142, 3.888, 20.419], [2.004, 2.525, 22.124], [9.146, 5.553, 18.123], [3.754, 2.85, 23.939], [3.754, 1.411, 22.415], [5.404, 5.526, 19.685], [7.254, 8.099, 23.94], [2.003, 5.251, 21.93], [2.004, 9.247, 23.514], [0.237, 1.075, 20.344], [5.134, 4.686, 17.403], [0.253, 6.661, 22.412], [5.505, 9.247, 23.515], [0.252, 1.411, 22.414], [2.003, 7.777, 22.122], [3.754, 0.041, 23.89], [3.001, 9.151, 19.478], [3.879, 1.251, 20.311], [2.052, 0.587, 19.656], [1.617, 3.829, 13.633], [7.253, 1.411, 22.415], [3.753, 6.662, 22.412], [5.469, 2.312, 19.63], [10.242, 0.597, 13.626], [6.924, 9.64, 15.903], [5.866, 1.364, 14.848], [8.546, 0.278, 17.614], [0.305, 7.665, 18.076], [7.457, 6.777, 11.452], [0.135, 7.114, 15.33], [1.768, 3.455, 15.39], [8.401, 0.996, 14.665], [2.163, 5.287, 16.044], [3.874, 9.905, 16.707], [7.125, 5.884, 16.83], [10.442, 4.338, 11.968], [0.007, 4.061, 16.183], [6.303, 9.621, 18.474], [5.647, 6.716, 15.299], [6.141, 7.59, 13.206], [8.971, 2.37, 16.477], [3.687, 4.573, 12.648], [9.138, 7.509, 19.239], [2.066, 2.419, 18.839], [0.167, 6.88, 20.336]]}, "structure_after_r2SCAN": {"cell_angstrom": [10.5, 10.5, 29.0], "elements": "O Si Si O O O Si O O O O Si O Si Si O Si Si O O O Si Si O O O O O O O O O Si O O O Si Si O O O Si O O O O Si O Si O Si O O O O Si O O Si Si O O Si Si O O Si O Si O O O Hf O O Hf O O Hf O O O Hf Hf Hf O O Hf O O Hf O O Hf O O O Hf O O O O O O Hf Hf O O O O O O O O O O O Hf Hf O O O O O O Hf Hf O O Hf O O Hf Hf Hf O O O O Hf O Hf Hf Hf Y O O O O O O Ta O O O Y Y O O O Y Y Y Ta O O", "tags": "1101111001111010111110111011011110010100000000110000011001111100100100001221221122211221221112221111111221112112122212211121221222112222211112211111111111111111111111", "positions_angstrom": [[2.197, 0.812, 11.005], [2.041, 8.224, 9.168], [0.545, 3.571, 8.659], [1.387, 8.057, 13.101], [1.324, 2.296, 9.253], [0.242, 2.274, 11.902], [7.288, 9.882, 17.223], [4.433, 6.752, 5.072], [5.133, 9.379, 5.568], [8.64, 8.969, 10.28], [4.818, 5.482, 9.302], [7.074, 5.123, 11.498], [9.501, 9.221, 13.349], [8.955, 9.348, 6.708], [4.357, 9.131, 10.944], [5.259, 4.156, 5.128], [1.054, 7.29, 11.723], [8.785, 7.438, 10.728], [1.843, 5.906, 11.709], [4.809, 1.374, 9.95], [8.314, 4.486, 12.258], [8.358, 6.497, 7.962], [6.751, 0.491, 14.444], [6.602, 9.954, 13.235], [3.965, 4.614, 14.773], [4.256, 7.725, 7.509], [9.004, 6.566, 9.41], [10.518, 4.409, 9.879], [6.817, 6.023, 7.886], [4.199, 10.406, 11.954], [9.932, 6.9, 11.781], [5.736, 5.284, 12.364], [5.868, 0.321, 9.294], [9.848, 2.943, 7.684], [9.446, 10.3, 7.922], [4.455, 7.828, 11.864], [4.066, 5.213, 5.506], [3.758, 1.303, 11.233], [5.896, 3.523, 7.538], [5.955, 1.586, 5.613], [10.474, 4.151, 5.395], [6.244, 3.152, 5.992], [1.408, 8.662, 7.745], [2.59, 8.597, 5.505], [10.284, 9.016, 5.783], [8.441, 7.936, 7.282], [0.834, 1.522, 10.583], [10.076, 0.53, 10.311], [6.064, 0.06, 6.226], [7.864, 3.404, 5.806], [1.165, 8.214, 6.212], [2.559, 4.74, 5.058], [1.379, 4.453, 7.561], [7.468, 0.674, 9.432], [3.766, 2.717, 11.956], [1.242, 4.994, 6.01], [0.971, 6.608, 6.041], [2.506, 6.67, 9.051], [0.227, 8.565, 14.146], [8.886, 10.367, 9.457], [5.724, 9.396, 10.077], [6.946, 4.423, 9.994], [9.262, 3.897, 6.47], [3.867, 6.323, 8.299], [3.252, 9.111, 9.741], [5.434, 0.229, 7.726], [4.122, 8.143, 5.911], [0.992, 8.227, 10.4], [6.134, 4.733, 8.599], [9.126, 5.378, 7.112], [7.634, 10.082, 6.069], [3.843, 5.244, 7.105], [1.834, 4.414, 19.803], [5.294, 8.234, 21.932], [5.292, 0.458, 21.738], [0.278, 6.271, 16.769], [8.793, 8.234, 21.93], [7.045, 5.748, 23.693], [5.166, 3.204, 15.844], [6.588, 4.43, 19.499], [8.796, 0.457, 21.739], [0.042, 3.307, 23.743], [8.793, 4.455, 23.32], [8.694, 1.158, 19.438], [3.931, 6.308, 16.18], [3.542, 5.748, 23.693], [8.791, 2.983, 21.93], [1.963, 0.63, 16.022], [3.542, 8.556, 23.745], [7.043, 3.306, 23.749], [8.672, 4.713, 19.648], [7.397, 6.931, 19.885], [7.08, 4.043, 15.952], [8.794, 9.704, 23.322], [0.044, 8.556, 23.745], [0.044, 0.499, 23.696], [8.78, 9.624, 19.487], [1.784, 7.779, 19.136], [1.49, 5.824, 18.461], [2.864, 7.712, 17.309], [0.93, 9.911, 14.798], [2.943, 2.473, 15.855], [1.086, 0.462, 17.688], [0.042, 5.749, 23.693], [1.794, 4.454, 23.32], [4.287, 9.188, 17.93], [3.506, 7.031, 20.061], [5.262, 2.305, 17.592], [7.043, 0.497, 23.696], [6.964, 1.807, 20.13], [0.469, 2.058, 15.16], [8.795, 5.708, 21.736], [5.317, 7.302, 17.897], [1.794, 10.957, 21.738], [5.294, 5.708, 21.737], [5.294, 2.983, 21.933], [3.97, 4.377, 19.721], [5.294, 4.455, 23.32], [7.043, 7.119, 22.22], [8.798, 3.032, 18.509], [7.939, 8.341, 17.317], [-0.058, 4.292, 20.283], [1.794, 2.983, 21.931], [8.964, 5.916, 17.967], [3.543, 3.307, 23.746], [3.543, 1.868, 22.221], [5.196, 5.954, 19.513], [7.044, 8.556, 23.747], [1.792, 5.708, 21.737], [1.793, 9.704, 23.321], [0.027, 1.47, 20.148], [4.956, 5.02, 17.226], [0.042, 7.118, 22.219], [5.294, 9.705, 23.322], [0.042, 1.868, 22.22], [1.793, 8.235, 21.929], [3.543, 0.498, 23.697], [2.792, 9.59, 19.237], [3.657, 1.707, 20.125], [1.844, 1.034, 19.448], [1.551, 4.053, 13.508], [7.042, 1.869, 22.222], [3.543, 7.119, 22.219], [5.265, 2.741, 19.454], [10.002, 0.812, 13.466], [6.7, 9.972, 15.736], [5.68, 1.699, 14.67], [8.317, 0.648, 17.442], [0.103, 8.031, 17.857], [7.413, 6.85, 11.413], [-0.161, 7.361, 15.156], [1.624, 3.754, 15.276], [8.212, 1.299, 14.527], [1.994, 5.608, 15.892], [3.656, 10.213, 16.43], [6.952, 6.173, 16.685], [10.42, 4.483, 11.928], [-0.14, 4.356, 16.07], [6.081, 9.975, 18.292], [5.534, 6.995, 15.132], [6.145, 7.854, 13.128], [8.809, 2.694, 16.302], [3.647, 4.741, 12.508], [8.935, 7.901, 19.03], [1.838, 2.87, 18.659], [-0.023, 7.34, 20.148]]}, "run_times": ["melt and quench of 2 cells with the learned potential PET-MAD, 64 runs (166 atoms): 3,038 to 5,411 s each on 4 vCPUs (AMD EPYC).", "r²SCAN relaxation, 128 runs (166 atoms): 117 to 782 s each on 16 vCPUs (AMD EPYC, Intel Xeon).", "HSE06 single point, 4 runs (166 atoms): 373 to 841 s each on 16 vCPUs (AMD EPYC, Intel Xeon)."]}